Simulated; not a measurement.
{"formula": "Cs4SnO4", "space_group": "P2_1/c", "property": "core-level binding energy in X-ray photoemission", "of": {"line": "O 1s"}, "method": {"name": "HSE06 without the valence electrons' spin–orbit coupling, with a core electron taken out of one atom in a supercell of 72 atoms, and the valence electrons relaxed (ΔSCF)", "program": "dft", "known_error": "In our tests without moments, this calculation in HSE06 missed 25 measured lines of B to Ti by 0.45 eV on average, mostly on the low side."}, "notes": ["The hole leaves the supercell charged. The DFT code adds 0.53 eV for its periodic images, with the electrons' permittivity of 3.2 that it gives in r²SCAN.", "Counted from the valence band's top, an energy tells as much of that top as of the atom's charge, and a spectrum that is counted from the Fermi level would lie higher.", "The sites of O are numbered as the structure lists them, and a value without a site is the mean over its atoms.", "The energies are the calculation's own, with no measured line to set their scale. In the supercell, the DFT code's search for a lower state of the electrons was off. Satellites, vibrations and surfaces are left out.", "The remaining notes are on the crystal's structure and ground state.", "The gap in r²SCAN+rVV10 is typically 20 to 30% too narrow, by our tests."], "values": {"binding_energy_from_the_valence_band_top_eV": 525.95, "binding_energy_from_the_valence_band_top_by_site_eV": {"O1": 525.86, "O2": 525.98, "O3": 525.99, "O4": 525.96}, "counted_from": "the valence band's top"}, "structure": {"cell": {"a": 11.756, "b": 7.211, "c": 11.526, "beta": 111.82}, "sites": [["Cs", "4e", 0.068, 0.078, 0.2108], ["Cs", "4e", 0.1549, 0.6171, 0.0744], ["Cs", "4e", 0.3753, 0.6722, 0.8933], ["Cs", "4e", 0.4184, 0.1767, 0.7869], ["Sn", "4e", 0.2387, 0.1208, 0.9885], ["O", "4e", 0.0812, 0.2251, 0.9802], ["O", "4e", 0.2068, 0.5171, 0.3315], ["O", "4e", 0.3166, 0.5368, 0.6379], ["O", "4e", 0.3508, 0.1692, 0.5005]], "relaxed_in": "r²SCAN+rVV10", "starting_structure": "a measured one from the Crystallography Open Database"}, "ground_state": {"method": "r²SCAN+rVV10", "program": "dft", "energy_above_hull_meV_per_atom": 0, "magnetic_order": "none"}, "notes_on_the_results": {"notes": ["The same calculation in plain r²SCAN gives a mean of 527.37 eV. Part of that difference is the core's own, and alike in all of the element's crystals.", "The remaining notes are on the crystal's structure and ground state.", "An estimate puts this formula's other structure higher. It rests on a stored DFT result in the DFT code's r²SCAN, shifted by a fit to the scale of the DFT code's r²SCAN+rVV10. Only the shift depends on a structure that a learned potential relaxed."]}, "run_times": {"this_property": ["HSE06 single point (36 atoms, 8 k-points): 57 s on 16 vCPUs (AMD EPYC).", "r²SCAN DFPT permittivity and Born charges with their ground state (36 atoms, 12 k-points, further k-points of its own for the field's response): 70 s on 16 vCPUs (AMD EPYC).", "pydefect, image-charge correction: 2 s on 4 vCPUs (AMD EPYC).", "HSE06 ΔSCF core-level binding energy from a ground state and a spin-polarised core-hole run, 4 runs (72 atoms, 4 k-points): 59 to 69 min each on 32 vCPUs (Intel Xeon), summing to 4.2 h.", "r²SCAN+rVV10 single point (36 atoms, 8 k-points): 34 s on 4 vCPUs (Intel Xeon).", "r²SCAN single point (36 atoms, 8 k-points): 21 s on 4 vCPUs (AMD EPYC).", "r²SCAN ΔSCF core-level binding energy from a ground state and a spin-polarised core-hole run, 4 runs (72 atoms, 4 k-points): 67 s to 1.8 min each on 16 vCPUs (AMD EPYC), summing to 6.4 min.", "Together these used 136 vCPU-hours."]}}